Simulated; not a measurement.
{"formula": "C16H24Cl2N2O4", "space_group": "P-1", "property": "effective masses", "method": {"name": "r²SCAN+rVV10 without spin–orbit coupling or phonons, as the bare bands' conductivity masses, averaged over each edge's carriers at 300 K", "program": "The DFT code and BoltzTraP2 26.3.1"}, "notes": ["A carrier's mass is the harmonic mean over directions.", "The distance to the next band is the least at one k-point, among the states within 0.1 eV of the edge.", "A density-of-states mass gives the effective density of states at 300 K, and can lie under the conductivity mass where a band isn't parabolic.", "Values are capped at 50 mₑ. A heavier mass is only rough, and the interpolation's noise can make it far too light.", "Coordinates of k are in the reciprocal axes of the conventional cell."], "caution": "Some of these results are doubtful; see the notes after them.", "structure": {"cell": {"a": 5.095, "b": 8.584, "c": 10.194, "alpha": 113.84, "beta": 94.91, "gamma": 95.25}, "sites": [["C", "2i", 0.0266, 0.2919, 0.0702], ["C", "2i", 0.0586, 0.1664, 0.625], ["C", "2i", 0.0822, 0.1848, 0.1555], ["C", "2i", 0.1688, 0.8718, 0.4987], ["C", "2i", 0.2112, 0.0365, 0.6147], ["C", "2i", 0.2132, 0.2994, 0.3096], ["C", "2i", 0.2737, 0.4079, 0.075], ["C", "2i", 0.4658, 0.403, 0.3045], ["H", "2i", 0.0472, 0.7895, 0.0435], ["H", "2i", 0.0781, 0.3869, 0.3691], ["H", "2i", 0.1013, 0.8909, 0.8432], ["H", "2i", 0.1249, 0.6272, 0.8838], ["H", "2i", 0.2165, 0.0931, 0.1015], ["H", "2i", 0.2277, 0.4969, 0.0275], ["H", "2i", 0.2649, 0.2226, 0.3685], ["H", "2i", 0.274, 0.595, 0.2852], ["H", "2i", 0.3973, 0.6822, 0.7544], ["H", "2i", 0.4202, 0.3315, 0.0166], ["H", "2i", 0.4301, 0.5105, 0.5897], ["H", "2i", 0.4255, 0.4122, 0.77], ["O", "2i", 0.0898, 0.3147, 0.7262], ["O", "2i", 0.2991, 0.7534, 0.4885], ["N", "2i", 0.4002, 0.5118, 0.2266], ["Cl", "2i", 0.473, 0.078, 0.7519]], "relaxed_in": "r²SCAN+rVV10", "starting_structure": "a measured one from the Crystallography Open Database"}, "values": {"electron_mass_mₑ": 20, "electron_masses_by_direction_mₑ": {"along a": 7.0, "at 11° from b": "over 50", "at 10° from the normal to the ab plane": "over 50"}, "electron_density_of_states_mass_mₑ": 14, "effective_density_of_conduction_states_at_300_K_per_cm3": 1.3e+21, "conduction_bottom_at": "zone-boundary point k = (0, 0, 0.5)", "distance_to_the_next_conduction_band_eV": 2.47, "hole_mass_mₑ": "over 50", "hole_masses_by_direction_mₑ": {"at 2° from a": 21, "at 18° from c": "over 50", "at 18° from the normal to the ac plane": "over 50"}, "hole_density_of_states_mass_mₑ": 19, "effective_density_of_valence_states_at_300_K_per_cm3": 2.1e+21, "valence_top_at": "zone-boundary point k = (0, 0.5, −0.5)", "distance_to_the_next_valence_band_eV": 0.68}, "ground_state": {"method": "r²SCAN+rVV10", "program": "dft", "energy_above_hull_meV_per_atom": 199, "magnetic_order": "none"}, "notes_on_the_results": {"notes": ["The conduction band comes within 0.02 eV of its bottom at a point near k = (0.06, 0.3, 0.31) too.", "Electrons, whose edge lies at the zone-boundary point k = (0, 0, 0.5): 7.00 mₑ along a, 130 at 11° from b and 470 at 10° from the normal to the ab plane, with a harmonic mean of 19.6. Their band comes within 0.02 eV of that edge at a point near k = (0.06, 0.3, 0.31), where the gap counts as direct. Their density-of-states mass, with all bands and valleys, is 13.7 mₑ. At the edge's own wavevector, the next band lies 2.68 eV higher. Among the states within 0.1 eV of the edge, that vertical distance falls to about 2.47 eV.", "The valence band comes within 0.02 eV of its top at a point near k = (0.06, 0.3, 0.31) too.", "Holes, whose edge lies at the zone-boundary point k = (0, 0.5, −0.5): 20.7 mₑ at 2° from a, 190 at 18° from c and 260 at 18° from the normal to the ac plane, with a harmonic mean of 52. Their band comes within 0.02 eV of that edge at a point near k = (0.06, 0.3, 0.31), where the gap counts as direct. Their density-of-states mass, with all bands and valleys, is 19.1 mₑ. At the edge's own wavevector, the next band lies 0.80 eV lower. Among the states within 0.1 eV of the edge, that vertical distance falls to about 0.68 eV.", "HSE06 puts the valence top at zone-boundary point k = (0, 0, 0.5), so the holes' masses may differ from these.", "The remaining notes are on the crystal's structure and ground state.", "In our tests on crystals of molecules, so narrow a gap in r²SCAN+rVV10 was typically 25 to 40% narrower than HSE06's, which may itself be too narrow."], "on_the_method": {"known_error": "We have no test on crystals of molecules or on bands as narrow as its electrons' and holes', whose masses depend strongly on the functional, and whose real carriers often hop as small polarons."}}, "run_times": {"this_property": ["r²SCAN+rVV10 single point with band energies, 5 runs (48 atoms, 30 k-points): from 7 s (bands at 2 k-points) to 41 s (bands at 320 k-points) on 16 vCPUs (AMD EPYC), summing to 1.7 min.", "BoltzTraP2, band interpolation and Boltzmann transport (48 atoms, 2 bands, 82 irreducible k-points): 2 s on 4 vCPUs (Intel Xeon).", "Together these used 28 vCPU-minutes."]}}